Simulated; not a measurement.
{"formula": "Nb6Co16Ge7", "space_group": "Fm-3m", "property": "Bader charges", "method": {"name": "r²SCAN, with Bader's analysis of the density", "program": "our DFT code", "known_error": "In our tests on over 100 crystals, our DFT code's and VASP's mean charges of an element differed by 0.01 e in the median, and by about 0.3 e at most, in perchlorates, where our DFT code's match a calculation with all the electrons."}, "notes": ["Sites are numbered by element in the order of the structure's list, and are given only where an element's atoms differ by 0.05 e or more.", "A Bader charge is not an oxidation state: in a salt it's usually smaller, and in an alloy it also counts how the atoms share the space.", "Our own script averages the atoms' charges, and gives any maximum of the density on a bond between two like atoms of a non-metal or metalloid to those atoms.", "Electrons between the atoms, as in an electride, count as an atom's unless the density has a maximum there.", "The remaining notes are on the crystal's structure and ground state.", "r²SCAN puts the magnetic metals Cr, Fe and Co too low in energy beside many of their compounds, so one that has been made can seem unstable, most of all where that element is among its competing phases.", "r²SCAN can give a metal moments that are too large, or that the real one lacks, and can choose the wrong order."], "structure": {"cell": {"a": 11.364}, "sites": [["Nb", "24e", 0.2977, 0, 0], ["Co", "32f", 0.1191, 0.1191, 0.1191], ["Co", "32f", 0.3289, 0.3289, 0.3289], ["Ge", "4a", 0, 0, 0], ["Ge", "24d", 0, 0.25, 0.25]], "relaxed_in": "r²SCAN", "starting_structure": "a calculated one from the Materials Project"}, "values": {"mean_charges_e": {"Nb": 1.09, "Co": -0.3, "Ge": -0.25}, "charges_of_unlike_sites_e": {"Co1": -0.2, "Co2": -0.4, "Ge1": -0.12, "Ge2": -0.27}, "mean_basin_volumes_Å3": {"Nb": 15.0, "Co": 11.5, "Ge": 13.2}}, "ground_state": {"method": "r²SCAN", "program": "our DFT code", "energy_above_hull_meV_per_atom": 111, "magnetic_order": "antiferromagnetic"}, "run_times": {"this_property": ["Our DFT code, r²SCAN single point with Bader charges (29 atoms, 6×6×6 k-mesh, spin-polarised): 86 s on 16 vCPUs (AMD EPYC)."]}}